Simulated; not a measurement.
{"formula": "Ag4Au2In", "space_group": "C2/m", "property": "plasma frequency and Fermi velocity", "method": {"name": "r²SCAN", "program": "The DFT code and BoltzTraP2 26.3.1", "known_error": "In our tests on 28 metals, its plasma frequencies missed the measured ones by 13% in the median and were mostly too high, most of all in the magnets Fe and FeSn, at 1.7 and 2.6 times the measured."}, "notes": ["BoltzTraP2 interpolated the bands from 8715 irreducible k-points. The sums over the Fermi surface are at 300 K, without spin–orbit coupling. The plasma frequency is Drude's, unscreened. All electrons are taken to have one mean free path λ, which isn't calculated. Correlations that make electrons heavier are left out."], "structure": {"cell": {"a": 6.624, "b": 8.952, "c": 4.6, "beta": 93.27}, "sites": [["Ag", "8j", 0.1341, 0.2817, 0.7513], ["Au", "4i", 0.3331, 0, 0.6923], ["In", "2a", 0, 0, 0]], "relaxed_in": "r²SCAN", "starting_structure": "a calculated one from the Alexandria database"}, "values": {"plasma_frequency_eV": 7.16, "rms_fermi_velocity_1e5_m_per_s": 11.4, "resistivity_times_mean_free_path_1e-16_ohm_m2": 11.4, "lowest_plasma_frequency_eV": 5.48, "highest_plasma_frequency_eV": 8.16, "resistivity_times_mean_free_path_along_best_axis_1e-16_ohm_m2": 9.02, "resistivity_times_mean_free_path_along_worst_axis_1e-16_ohm_m2": 18.4}, "ground_state": {"method": "r²SCAN", "program": "dft", "energy_above_hull_meV_per_atom": 97, "magnetic_order": "none"}, "notes_on_the_results": {"notes": ["The plasma frequency is 8.16 eV at 8° from [10−1], 7.56 along b and 5.48 at 12° from [101], with a root mean square of 7.16. On their own k-mesh, these sums have 0.29 states per eV and atom at the Fermi level.", "The resistivity times λ is 9.02 × 10⁻¹⁶ Ω m² at 7° from [10−1], 10.1 along b and 18.4 at 13° from [101], with a harmonic mean of 11.4."]}, "run_times": {"this_property": ["r²SCAN single point with band energies, 19 runs (7 atoms, 360 k-points): from 10 s (bands at 172 k-points) to 22 s (bands at 1,090 k-points) on 16 vCPUs (AMD EPYC), summing to 5.3 min.", "BoltzTraP2, band interpolation and Boltzmann transport, 4 runs (7 atoms, 4 bands): from 11 s (172 irreducible k-points) to 59 s (3,161 irreducible k-points) on 4 vCPUs (AMD EPYC), summing to 96 s.", "BoltzTraP2, band interpolation and Boltzmann transport (7 atoms, 4 bands, 8,715 irreducible k-points): 3.1 min on 32 vCPUs (Intel Xeon).", "Together these used 3.2 vCPU-hours."]}}